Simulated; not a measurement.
{"formula": "CaY2Pd", "space_group": "P4/mmm", "property": "Bader charges", "method": {"name": "r²SCAN, with Bader's analysis of the density", "program": "our DFT code", "known_error": "In our tests on over 100 crystals, our DFT code's and VASP's mean charges of an element differed by 0.01 e in the median, and by about 0.3 e at most, in perchlorates, where our DFT code's match a calculation with all the electrons."}, "notes": ["A Bader charge is not an oxidation state: in a salt it's usually smaller, and in an alloy it also counts how the atoms share the space.", "Our own script averages the atoms' charges, and gives any maximum of the density on a bond between two like atoms of a non-metal or metalloid to those atoms.", "Electrons between the atoms, as in an electride, count as an atom's unless the density has a maximum there."], "structure": {"cell": {"a": 3.553, "c": 9.396}, "sites": [["Ca", "1a", 0, 0, 0], ["Y", "2h", 0.5, 0.5, 0.3232], ["Pd", "1b", 0, 0, 0.5]], "relaxed_in": "r²SCAN", "starting_structure": "a calculated one from the Alexandria database"}, "values": {"mean_charges_e": {"Ca": 1.08, "Y": 0.63, "Pd": -2.33}, "mean_basin_volumes_Å3": {"Ca": 20.4, "Y": 31.7, "Pd": 34.9}}, "ground_state": {"method": "r²SCAN", "program": "our DFT code", "energy_above_hull_meV_per_atom": 96, "magnetic_order": "none"}, "run_times": {"this_property": ["Our DFT code, r²SCAN single point with Bader charges (4 atoms, 1,690 k-points): 9 s on 4 vCPUs (AMD EPYC)."]}}